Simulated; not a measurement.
{"formula": "C30H22N4O8", "space_group": "P-1", "property": "spin–orbit splittings at the band edges", "method": {"name": "r²SCAN with spin–orbit coupling", "program": "dft", "known_error": "In our tests on 11 semiconductors with no atom heavier than tellurium, r²SCAN's split-off energies were typically 5% under the measured ones (in Carrier and Wei, arXiv:cond-mat/0403409), while its gaps are usually too narrow, and its spin splittings have had only one test against measurement (Sakano et al., arXiv:1205.3005)."}, "notes": ["The bands, and so the gap, were made self-consistent with spin–orbit coupling, with no atom moved.", "The crystal has an inversion, which with time reversal keeps every level twofold, so no band's spins are split.", "Coordinates of k are in the reciprocal axes of the conventional cell.", "The remaining notes are on the crystal's structure and ground state.", "In a crystal of molecules, the gap in r²SCAN+rVV10 was typically 35 to 45% narrower than by G₀W₀ in our tests."], "structure": {"cell": {"a": 7.255, "b": 9.315, "c": 9.998, "alpha": 66.59, "beta": 73.66, "gamma": 78.54}, "sites": [["C", "2i", 0.0875, 0.0787, 0.351], ["C", "2i", 0.11, 0.9404, 0.6087], ["C", "2i", 0.1343, 0.7828, 0.2138], ["C", "2i", 0.1537, 0.6933, 0.3577], ["C", "2i", 0.1744, 0.1763, 0.193], ["C", "2i", 0.1965, 0.0187, 0.4595], ["C", "2i", 0.2023, 0.5029, 0.6604], ["C", "2i", 0.226, 0.4097, 0.803], ["C", "2i", 0.2261, 0.8831, 0.7273], ["C", "2i", 0.2539, 0.5428, 0.3902], ["C", "2i", 0.277, 0.4459, 0.5439], ["C", "2i", 0.3043, 0.5823, 0.1308], ["C", "2i", 0.3291, 0.4875, 0.2723], ["C", "2i", 0.3736, 0.2942, 0.5792], ["C", "2i", 0.3902, 0.2085, 0.7256], ["H", "2i", 0.0573, 0.8994, 0.1826], ["H", "2i", 0.0895, 0.7433, 0.4431], ["H", "2i", 0.1238, 0.6177, 0.6454], ["H", "2i", 0.1673, 0.4504, 0.8955], ["H", "2i", 0.1918, 0.7992, 0.9904], ["H", "2i", 0.3236, 0.1685, 0.0029], ["H", "2i", 0.3485, 0.0363, 0.4286], ["H", "2i", 0.3542, 0.545, 0.0361], ["H", "2i", 0.4073, 0.3723, 0.2877], ["H", "2i", 0.4392, 0.242, 0.4951], ["H", "2i", 0.4637, 0.0905, 0.7565], ["O", "2i", 0.1259, 0.3174, 0.1439], ["O", "2i", 0.1331, 0.8964, 0.8511], ["O", "2i", 0.303, 0.0993, 0.1175], ["O", "2i", 0.3979, 0.831, 0.6976], ["N", "2i", 0.2111, 0.7262, 0.104], ["N", "2i", 0.3187, 0.2649, 0.8358]], "relaxed_in": "r²SCAN+rVV10", "starting_structure": "a measured one from the Crystallography Open Database"}, "values": {"r²SCAN_gap_without_the_coupling_eV": 2.46, "r²SCAN_gap_with_the_coupling_eV": 2.46, "valence_top_at": "zone-boundary point k = (0.5, 0, 0)", "conduction_bottom_at": "zone-boundary point k = (0, 0.5, 0)", "valence_spin_splitting_meV": 0, "valence_spin_splitting_coefficient_α_eV_Å": 0, "conduction_spin_splitting_meV": 0, "conduction_spin_splitting_coefficient_α_eV_Å": 0}, "ground_state": {"method": "r²SCAN+rVV10", "program": "dft", "energy_above_hull_meV_per_atom": 215, "magnetic_order": "none"}, "notes_on_the_results": {"notes": ["Without the coupling, the valence edge at the zone-boundary point k = (0.5, 0, 0) has three levels within 219 meV. With it, the second pair of levels there lies 200 meV lower than the first, and the third 219 meV lower. The closest fit to one threefold level has a split-off energy of under 1 meV. That doesn't count as a value, since unrelated levels can fit so small an energy by chance.", "Without the coupling, the conduction edge isn't a threefold level that lies clear of the other bands, so it gets no split-off energy."]}, "run_times": {"this_property": ["r²SCAN single point, 2 runs (64 atoms): 9 s (24 k-points) and 17 s (72 k-points) on 16 vCPUs (AMD EPYC).", "r²SCAN single point with band energies, 3 runs (64 atoms, 24 k-points): from 14 s (bands at 30 k-points) to 32 s (bands at 95 k-points) on 16 vCPUs, summing to 74 s.", "r²SCAN+SOC single point with band energies (64 atoms, 24 k-points, with a search for the band edges over many further k-points): 36 s on 16 vCPUs (AMD EPYC).", "Together these used 36 vCPU-minutes."]}}